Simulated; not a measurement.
{"formula": "MnFeAs", "space_group": "P4/nmm", "property": "Raman spectrum", "method": {"name": "harmonic modes at Γ, from force constants by displacements in r²SCAN", "program": "The DFT code, with our own scripts for the modes and their symmetries", "known_error": "In our tests on 8 metals, half of 23 measured Raman lines were met within 2.1%, but three were 13 to 15% off."}, "notes": ["Only a few kinds of bond are examined in naming a mode's motion, so it may also stretch others.", "The lines' areas aren't calculated.", "The magnetic order has less symmetry than the atoms, and the modes are averaged over its domains, so any splitting that it causes is left out.", "Scattering by magnons is left out.", "The k-points can move a metal's low modes far: in our tests a denser mesh raised one by half in one metal, and made a large imaginary one real in another.", "The remaining notes are on the crystal's structure and ground state.", "r²SCAN puts the magnetic metals Cr, Fe and Co too low in energy beside many of their compounds, so one that has been made can seem unstable, most of all where that element is among its competing phases.", "A non-collinear magnetic order, of which none was calculated, may be lower.", "In square sheets of Fe in tetrahedra, r²SCAN gives moments that are too large, and often a gap. Real crystals with such sheets are mostly metals, with smaller moments or, as in FeSe and LiFeAs, no magnetic order.", "r²SCAN can give a metal moments that are too large, or that the real one lacks, and can choose the wrong order.", "r²SCAN's large moments on Mn made several metals' volumes over 5% too large in our tests."], "caution": "Some of these results are doubtful; see the notes after them.", "structure": {"origin_choice": 2, "cell": {"a": 3.693, "c": 6.435}, "sites": [["Mn", "2c", 0.25, 0.25, 0.3435], ["Fe", "2a", 0.75, 0.25, 0], ["As", "2c", 0.25, 0.25, 0.7325]], "relaxed_in": "r²SCAN", "starting_structure": "a calculated one from the Materials Project"}, "values": {"lines_allowed_by_symmetry": 6, "strongest_line_cm-1": null, "strongest_line_percent_of_area": null, "strongest_line_efficiency_1e-9_per_cm_per_sr": null, "total_efficiency_1e-9_per_cm_per_sr": null, "lines": [{"frequency_cm-1": 92, "symmetry": "Eg", "kinetic_energy_and_motion": "Mn 51%, As 45%"}, {"frequency_cm-1": 157, "symmetry": "A1g", "kinetic_energy_and_motion": "Mn 72%, As 28%"}, {"frequency_cm-1": 187, "symmetry": "Eg", "kinetic_energy_and_motion": "Mn 43%, As 29%, Fe 28%; stretches Mn–As"}, {"frequency_cm-1": 217, "symmetry": "B1g", "kinetic_energy_and_motion": "Fe 100%; stretches Fe–As"}, {"frequency_cm-1": 229, "symmetry": "A1g", "kinetic_energy_and_motion": "As 72%, Mn 28%; stretches Mn–As and Fe–As"}, {"frequency_cm-1": 248, "symmetry": "Eg", "kinetic_energy_and_motion": "Fe 68%, As 26%; stretches Fe–As"}], "optical_modes_by_where_symmetry_allows_them": {"Raman": "2A1g + B1g + 3Eg", "infrared": "2A2u + 2Eu"}}, "ground_state": {"method": "r²SCAN", "program": "dft", "energy_above_hull_meV_per_atom": 4, "magnetic_order": "ferrimagnetic", "kind_of_order_is_decided_in_this_method": false}, "notes_on_the_results": {"notes": ["In r²SCAN the crystal has no gap, so any laser would be in resonance.", "A separate calculation of its harmonic spectrum, by frozen waves, found no imaginary mode at its own wavevectors.", "The remaining notes are on the crystal's structure and ground state.", "The magnetic order is undecided, since the lowest states are too close to rank with confidence.", "In its magnetic order, a distortion shifts atoms by up to 0.02 Å, which is averaged out in the structure that is given."]}, "run_times": {"this_property": ["r²SCAN finite-difference Γ-point phonons with their ground state (6 atoms, 968 k-points, spin-polarised): 9.0 min on 16 vCPUs (Intel Xeon)."]}}